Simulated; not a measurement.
{"formula": "Co3Rh", "space_group": "P6_3/mmc", "property": "magnetocrystalline anisotropy and orbital moments", "method": {"name": "r²SCAN with spin–orbit coupling, in the projected form, by second variation, summed by tetrahedra, without the spins' canting", "program": "dft", "known_error": "On 20 ferromagnetic metals in our tests, given their measured structures and orders, it had the measured easy direction for 16 and the anisotropy constant within a factor of two for 10, but another order can reverse its sign. r²SCAN has no unique form for spins that can tilt. On 60 random magnets with small cells, in the DFT code but with smearing, older PAW data and coarser k-meshes, the spin–orbit part in its multicollinear form, which we trust less, differed from the projected form's by a median of 21%, and had the other sign for 6."}, "notes": ["The anisotropy field is 2K/M, the magnetic hardness is √(K/μ₀M²), and the bound on the energy product is for a coercivity as large as that field.", "The anisotropy is for 0 K, and includes the dipolar energy. We haven't tested the orbital moments against measurements.", "The remaining notes are on the crystal's structure and ground state.", "r²SCAN puts the magnetic metals Cr, Fe and Co too low in energy beside many of their compounds, so one that has been made can seem unstable, most of all where that element is among its competing phases.", "r²SCAN can give a metal moments that are too large, or that the real one lacks, and can choose the wrong order."], "caution": "The crystal's structure or ground state is in some doubt; see the notes after the results.", "structure": {"cell": {"a": 5.128, "c": 4.087}, "sites": [["Co", "6h", 0.8391, 0.6782, 0.25], ["Rh", "2c", "1/3", "2/3", 0.25]], "relaxed_in": "r²SCAN", "starting_structure": "a calculated one from the Open Quantum Materials Database"}, "values": {"anisotropy_constant_MJ_per_m3": 0.24, "anisotropy_energy_meV_per_magnetic_atom": 0.023, "easy_axis": "c", "direction_is_clear_of_the_k_point_error": true, "anisotropy_field_T": 0.37, "magnetic_hardness_parameter": 0.34, "bound_on_the_energy_product_kJ_per_m3": 369, "spin_magnetisation_T": 1.63, "orbital_moments_μB": {"spins along c": {"Co": 0.097, "Rh": 0.059}, "spins along a": {"Co": 0.092, "Rh": 0.058}}}, "ground_state": {"method": "r²SCAN", "program": "dft", "energy_above_hull_meV_per_atom": 19, "magnetic_order": "ferromagnetic"}, "notes_on_the_results": {"notes": ["Spin–orbit coupling is added to the collinear state by second variation. In r²SCAN the spin moments within atomic spheres are Co 2.04, Rh 0.83 μB. The magnetic atoms are taken to be those of Co.", "The easy axis is c. Spins at right angles to it, along a, cost 0.0231 meV per magnetic atom more, so K = 0.239 MJ/m³, to within about 0.112 from the k-points and how they are summed.", "In meV per magnetic atom, the energy along a less that along c is made of +0.0099 from spin–orbit coupling in second variation with smearing, +0.0099 from removing the smearing and +0.0033 from the dipolar fields between the atoms (without a sample's shape). Half the change in each element's spin–orbit energy is Co +0.0063, Rh +0.0003. That splits what two elements cause together equally between them, and would add up to the first part if second order were exact. The shares leave out what removing the smearing adds, so they are at best a rough guide to which element causes the anisotropy.", "Orbital moments are means over a site's atoms, projected on orthogonalised (Löwdin) atomic orbitals, in second variation, and positive where parallel to the atom's spin.", "The dipolar part is summed over the spin density of the run without spin–orbit coupling. It leaves out each atom's field on itself, taking an atom to be all the points that lie nearest to it. With touching spheres as the atoms, it would be +0.0034 meV per magnetic atom, in place of +0.0033.", "In its projected form, r²SCAN sees the spin density only along the direction that is being tested, so a tilt of the spins away from that direction has no exchange field. Symmetry lets the spins cant when they lie along some of these directions. The projected form leaves out the energy of that canting, which can exceed the whole anisotropy, and reverse its sign.", "The finest k-mesh has 4,608 points. The directions' energies are summed on it by tetrahedra, which have no smearing but converge more slowly with the k-mesh. The density, the spin and orbital moments and the elements' shares have a Gaussian smearing of 0.1 eV. The PAW data and the cutoff, of 561 eV, are the defaults of the DFT code.", "The remaining notes are on the crystal's structure and ground state.", "The ground state leaves out spin–orbit coupling, which is strong on Rh, and can change or remove the moments, and with them the order and any gap."]}, "run_times": {"this_property": ["r²SCAN single point (8 atoms, 576 k-points, spin-polarised): 19 s on 4 vCPUs (Intel Xeon).", "NumPy and SciPy, dipolar sum over the spin density: 4 s on 4 vCPUs (Intel Xeon).", "r²SCAN single point with force-theorem magnetic anisotropy, continued from the converged state (8 atoms, 576 k-points, 4,608-point k-mesh for the non-self-consistent bands, spin-polarised): 3.2 min on 4 vCPUs (Intel Xeon).", "Together these used 14 vCPU-minutes."]}}